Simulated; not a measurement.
{"formula": "MgZnSe2", "space_group": "P-4m2", "property": "a dopant's or impurity's charge states, levels and formation energy", "of": {"defect": "Ta on Zn's site"}, "series": ["Guests on Zn's site in MgZnSe2 (P-4m2)", "Ta on Zn's site in different crystals"], "results": {"r²SCAN+rVV10": {"method": {"name": "r²SCAN+rVV10 supercell at one k-point, searched from several starting structures in PBEsol, corrected for its size, and set against HSE06's band edges, with the energies of the states that are stable or nearly so from a larger supercell of 96 atoms", "program": "VASP 6.6.1 for the supercells and the alignment of the band edges, and our DFT code for the host's permittivities, gap in HSE06 and competing phases, with our own scripts for the search, the relaxations and the size correction", "known_error": "As it's run here, against 33 measured levels of 4d and 5d metals on a site (21 in Si or Ge), this method was 0.18 eV off on average, or 14% of the gap (35% at worst), and mostly too high, where guessing mid-gap is 26% off. Any that it didn't find in the gap (5) count as at its edge. That passed our mark. The tests of the method as it's run here weren't blind: the calculation, and our rules for which values count, were refined after results on those cases had been seen, though nothing was fitted to them. Formation energies were checked only for 8 interstitial 3d metals in Si, and were 0.43 eV (16%) from measured ones on average, and mostly too low.", "formation_energies": "They are VASP's, all raised by 0.01 eV, which is our DFT code's difference from it on single points at a charge of +1, each with its own elements. That is because VASP's PAW files here are lighter."}, "values": {"host_band_gap_in_HSE06_eV": 2.94, "stable_charges": [3, 2, 1, 0, -1], "transition_levels": [{"charges": "+3/+2", "above_valence_band_eV": 0.59, "below_conduction_band_eV": 2.35}, {"charges": "+2/+1", "above_valence_band_eV": 1.24, "below_conduction_band_eV": 1.7}, {"charges": "+1/0", "above_valence_band_eV": 2.75, "below_conduction_band_eV": 0.19}, {"charges": "0/-1", "above_valence_band_eV": 2.85, "below_conduction_band_eV": 0.1}], "formation_energy_with_fermi_level_at_valence_band_top_eV": {"+3": -1.13, "+2": -0.54, "+1": 0.7, "0": 3.45, "-1": 6.3, "-2": 9.89}, "formation_energy_with_fermi_level_in_mid_gap_eV": 2.17, "growth_for_these_energies": {"favours_the_defect": "most", "chemical_potentials_from_elements_at_0_K_eV": {"Ta": -0.11, "Zn": -0.21}, "in_equilibrium_with": ["the phases into which the crystal would decompose, in its place", "solid Ta₆Zn₇ from the Materials Project", "solid ZnSe from the Materials Project", "solid MgTa₄Se₈ (structure by analogy)", "solid MgSe from the Materials Project"]}, "unpaired_electrons": {"+3": 0, "+2": 1, "+1": 2, "0": 3, "-1": 2}, "capture_of_a_carrier": {"charge_before": 2, "captures": "electron", "zero_phonon_line_eV": 1.7, "relaxation_energy_eV": 0.37, "mean_phonon_energy_meV": 30, "huang_rhys_factor": 12.6, "classical_barrier_to_nonradiative_capture_eV": 1.19, "emission_peak_if_radiative_eV": 1.33, "emission_width_at_300_K_eV": 0.34}}, "bader_charges": {"method": "Bader's partition of r²SCAN+rVV10's density in our DFT code, on VASP's structures and spins, in units of e. They are usually much smaller than formal charges.", "by_the_cell's_charge": {"+3": {"guest": 1.94, "atom_that_it_replaces": 0.85, "nearest_neighbours": [{"element": "Se", "count": 4, "mean_charge": -1.07, "in_the_perfect_crystal": -1.25}]}, "+2": {"guest": 1.75, "atom_that_it_replaces": 0.85, "nearest_neighbours": [{"element": "Se", "count": 4, "mean_charge": -1.15, "in_the_perfect_crystal": -1.25}]}, "+1": {"guest": 1.51, "atom_that_it_replaces": 0.85, "nearest_neighbours": [{"element": "Se", "count": 4, "mean_charge": -1.25, "in_the_perfect_crystal": -1.25}]}, "0": {"guest": 1.2, "atom_that_it_replaces": 0.85, "nearest_neighbours": [{"element": "Se", "count": 4, "mean_charge": -1.31, "in_the_perfect_crystal": -1.25}]}, "−1": {"guest": 1.31, "atom_that_it_replaces": 0.85, "nearest_neighbours": [{"element": "Zn", "count": 1, "mean_charge": 0.09, "in_the_perfect_crystal": 0.85}, {"element": "Se", "count": 4, "mean_charge": -1.31, "in_the_perfect_crystal": -1.25}]}}}, "second_code": {"method": "Our DFT code repeated the stable states in r²SCAN+rVV10 as single points on VASP's structures and spins, with its own PAW files and its own energies of the elements. It then searched each for a lower electronic state, with the spin free and the atoms held. The structures, the band edges, any change in a larger supercell and any hydrogen-like estimate are taken from the first calculation, so those aren't checked.", "levels_above_valence_band": {"(+3/+2)": {"VASP_eV": 0.59, "dft_eV": 0.59, "difference_as_percent_of_the_gap": 0.0}, "(+2/+1)": {"VASP_eV": 1.24, "dft_eV": 1.25, "difference_as_percent_of_the_gap": 0.4}, "(+1/0)": {"VASP_eV": 2.75, "dft_eV": 2.75, "difference_as_percent_of_the_gap": 0.2}, "(0/−1)": {"VASP_eV": 2.85, "dft_eV": 2.85, "difference_as_percent_of_the_gap": 0.1}}, "formation_energy_from_the_elements_in_mid_gap": {"VASP_eV": 2.26, "dft_eV": 2.27, "difference_as_percent": 0.4}, "search_by_charge": {"+3": "It found no state more than 0.05 eV lower.", "+2": "It found no state more than 0.05 eV lower.", "+1": "It found no state more than 0.05 eV lower.", "0": "It found no state more than 0.05 eV lower.", "−1": "It found no state more than 0.05 eV lower."}}, "g0w0": {"method": "Our DFT code ran G₀W₀ from r²SCAN, without spin–orbit coupling, on the host's own cell, with a k-mesh of 4×4×3, and on the defect's closed shells, with the supercell's 48 sites and one k-point. A closed shell's quasiparticle gives the level with the atoms held, and our own code corrects that for the cell's size, taking its charge as a point. VASP's energy of the relaxation that follows is added where an electron leaves, and subtracted where one arrives. A level that takes several electrons at once is the mean of its steps. These levels weren't converged in the cell's size or checked against measurements, and a d or f level can depend strongly on the functional from which G₀W₀ starts.", "host's_gap_eV": 3.52, "levels": {"(+3/+2)": {"r²SCAN+rVV10's_level_as_percent_of_HSE06's_gap": 20, "G₀W₀'s_level_above_its_valence_band_eV": 0.94, "as_percent_of_its_gap": 27, "steps": [{"from_charge": 3, "to_charge": 2, "G₀W₀'s_level_with_the_atoms_held_eV": 1.14, "r²SCAN+rVV10's_relaxation_energy_eV": 0.3, "change_in_a_larger_supercell_eV": 0.1}]}}}}, "HSE06": {"method": {"name": "HSE06 supercell at one k-point, with the atoms relaxed from where r²SCAN+rVV10 left them after a search in PBEsol, and corrected for its size, with r²SCAN+rVV10's changes of energy in a larger supercell of 96 atoms", "program": "Our DFT code, after the semilocal runs in VASP 6.6.1, with our own scripts for the search, the relaxations and the size correction", "known_error": "As it's run here, against 33 measured levels of 4d and 5d metals on a site (21 in Si or Ge), this method was 0.12 eV off on average, or 10% of the gap (32% at worst), and mostly too high, where guessing mid-gap is 26% off. Any that it didn't find in the gap (6) count as at its edge. That passed our mark. The tests of the method as it's run here weren't blind: the calculation, and our rules for which values count, were refined after results on those cases had been seen, though nothing was fitted to them."}, "values": {"host_band_gap_eV": 2.94, "stable_charges": [3, 2, 1, 0], "transition_levels": [{"charges": "+3/+2", "above_valence_band_eV": 0.55, "below_conduction_band_eV": 2.39}, {"charges": "+2/+1", "above_valence_band_eV": 1.21, "below_conduction_band_eV": 1.73}, {"charges": "+1/0", "above_valence_band_eV": 2.74, "below_conduction_band_eV": 0.2}], "capture_of_a_carrier": {"charge_before": 2, "captures": "electron", "zero_phonon_line_eV": 1.73, "relaxation_energy_eV": 0.36, "mean_phonon_energy_meV": 30, "huang_rhys_factor": 12.2, "classical_barrier_to_nonradiative_capture_eV": 1.29, "emission_peak_if_radiative_eV": 1.37, "emission_width_at_300_K_eV": 0.34}}}, "DD-RSH-CAM": {"method": {"name": "DD-RSH-CAM supercell at one k-point, with the atoms relaxed from where r²SCAN+rVV10 left them after a search in PBEsol, and corrected for its size, with r²SCAN+rVV10's changes of energy in a larger supercell of 96 atoms", "program": "Our DFT code, after the semilocal runs in VASP 6.6.1, with our own scripts for the search, the relaxations and the size correction", "known_error": "As it's run here, against 31 measured levels of 4d and 5d metals on a site (21 in Si or Ge), this method was 0.17 eV off on average, or 13% of the gap (32% at worst), and mostly too high, where guessing mid-gap is 25% off. Any that it didn't find in the gap (6) count as at its edge. That passed our mark. It gave no value for 2 more. The tests of the method as it's run here weren't blind: the calculation, and our rules for which values count, were refined after results on those cases had been seen, though nothing was fitted to them."}, "values": {"host_band_gap_eV": 3.75, "stable_charges": [3, 2, 1, 0, -1], "transition_levels": [{"charges": "+3/+2", "above_valence_band_eV": 0.8, "below_conduction_band_eV": 2.95}, {"charges": "+2/+1", "above_valence_band_eV": 1.46, "below_conduction_band_eV": 2.29}, {"charges": "+1/0", "above_valence_band_eV": 3.17, "below_conduction_band_eV": 0.59}, {"charges": "0/-1", "above_valence_band_eV": 3.67, "below_conduction_band_eV": 0.08}]}}}, "formation_energy_from_the_elements_in_mid_gap": {"about": "The guest comes from its element at 0 K, and any atom that it replaces returns to its own, so no compound limits their chemical potentials. The Fermi level is in the middle of HSE06's gap, and each method has its own lowest charge there. The elements have r²SCAN's structures and magnetic orders in each method, but for weak moments and moves worth under 0.05 eV, and any change that r²SCAN found in a larger supercell is added in each. Unless it's noted otherwise, the r²SCAN and rev-vdW-DF2 values are VASP's, shifted by our DFT code's difference from it on single points in r²SCAN. The HSE06 value comes from the same code and supercells as its levels, with no dispersion forces. The rev-vdW-DF2 value comes from single points in VASP on r²SCAN's structures and spins, at each charge within 0.5 eV of the lowest in r²SCAN. HSE06's and rev-vdW-DF2's formation energies haven't been checked against measurements. The charge in mid-gap is +1 in r²SCAN+rVV10, +1 in HSE06, +2 in rev-vdW-DF2. HSE06's value rests on elemental Ta, and a hybrid is poorly suited to a metal with partly filled d bands.", "r²SCAN+rVV10": {"program": "VASP, shifted towards our DFT code", "charge": 1, "energy_eV": 2.27}, "HSE06": {"program": "our DFT code", "charge": 1, "energy_eV": 2.27, "by_charge_with_fermi_level_at_valence_band_top_eV": {"+3": -0.96, "+2": -0.41, "+1": 0.8, "0": 3.54}}, "rev-vdW-DF2": {"program": "VASP, shifted towards our DFT code", "charge": 2, "energy_eV": 2.63}, "agreement": {"on_the_sign": "they agree", "spread_eV": 0.36, "spread_as_percent_of_the_mean_size": 15}}, "explaining_quantities": {"about": "These are for the first supercell, and the charges that came out stable, except those whose energy is only an estimate. Each functional relaxes from the last one's structure, and stops once it's predicted to gain under 8 meV more (16 in r²SCAN, after its first step), so distances may be a few hundredths of an Å off its own minimum, or still the last one's. One k-point can split bonds that should be equal, by as much as 6% for a soft centre in a narrow gap, and so a splitting of that size doesn't show a real distortion. A guest's move off its site may be false too. Orbitals are Kohn–Sham ones at the supercell's one k-point, which misses the band edges, and count from that functional's own valence-band top with no correction for the cell's charge, so they aren't transition levels. The nearest atoms needn't all be bonded.", "host_band_edges_on_r²SCAN+rVV10's_structure_with_the_mean_potentials_aligned": {"r²SCAN+rVV10": {"valence_band_top_eV": 0.0, "conduction_band_bottom_eV": 2.42}, "HSE06": {"valence_band_top_eV": -0.35, "conduction_band_bottom_eV": 2.6}}, "host_static_permittivity_in_r²SCAN_principal_values": [7.8, 8.1, 8.1], "r²SCAN+rVV10": {"moments_and_shares": "within VASP's atomic spheres", "nearest_atoms_of_the_replaced_atom_Å": {"Se": [2.47, 2.47, 2.47, 2.47]}, "by_charge": {"+3": {"no_atom_moved_in_this_functional": true, "nearest_atoms_Å": {"Se": [2.42, 2.42, 2.42, 2.43]}, "guest_off_its_site_Å": 0.02, "largest_move_of_a_host_atom_Å": 0.28, "the_cell's_moment_μB": 0, "highest_filled_orbital": {"eV": -0.35, "percent_on_the_guest": 0}, "lowest_empty_orbital": {"eV": 1.24, "percent_on_the_guest": 71}}, "+2": {"no_atom_moved_in_this_functional": true, "nearest_atoms_Å": {"Se": [2.46, 2.46, 2.46, 2.47]}, "guest_off_its_site_Å": 0.02, "largest_move_of_a_host_atom_Å": 0.19, "the_cell's_moment_μB": 1, "moment_on_the_guest_μB": 0.66, "highest_filled_orbital": {"eV": 0.89, "percent_on_the_guest": 69}, "lowest_empty_orbital": {"eV": 1.55, "percent_on_the_guest": 77}}, "+1": {"nearest_atoms_Å": {"Se": [2.55, 2.55, 2.55, 2.55]}, "guest_off_its_site_Å": 0.01, "largest_move_of_a_host_atom_Å": 0.1, "the_cell's_moment_μB": 2, "moment_on_the_guest_μB": 1.32, "highest_filled_orbital": {"eV": 1.39, "percent_on_the_guest": 78}, "lowest_empty_orbital": {"eV": 2.68, "percent_on_the_guest": 67}}, "0": {"nearest_atoms_Å": {"Se": [2.51, 2.64, 2.64, 2.65]}, "guest_off_its_site_Å": 0.4, "largest_move_of_a_host_atom_Å": 0.45, "the_cell's_moment_μB": 3, "moment_on_the_guest_μB": 1.72, "highest_filled_orbital": {"eV": 2.26, "percent_on_the_guest": 68}, "lowest_empty_orbital": {"eV": 3.08, "percent_on_the_guest": 68}}, "-1": {"nearest_atoms_Å": {"Se": [2.58, 2.59, 2.59, 2.73], "Zn": [2.65]}, "guest_off_its_site_Å": 0.44, "largest_move_of_a_host_atom_Å": 1.46, "the_cell's_moment_μB": 2, "moment_on_the_guest_μB": 1.27, "highest_filled_orbital": {"eV": 1.73, "percent_on_the_guest": 77}, "lowest_empty_orbital": {"eV": 2.77, "percent_on_the_guest": 70}}}}, "HSE06": {"moments_and_shares": "Hirshfeld's and Voronoi's, in our DFT code", "nearest_atoms_of_the_replaced_atom_Å": {"Se": [2.47, 2.47, 2.47, 2.47]}, "by_charge": {"+3": {"nearest_atoms_Å": {"Se": [2.41, 2.41, 2.41, 2.41]}, "guest_off_its_site_Å": 0.01, "largest_move_of_a_host_atom_Å": 0.29, "the_cell's_moment_μB": 0, "highest_filled_orbital": {"eV": -0.38, "percent_on_the_guest": 0}, "lowest_empty_orbital": {"eV": 1.91, "percent_on_the_guest": 54}}, "+2": {"no_atom_moved_in_this_functional": true, "nearest_atoms_Å": {"Se": [2.47, 2.47, 2.47, 2.47]}, "guest_off_its_site_Å": 0.02, "largest_move_of_a_host_atom_Å": 0.19, "the_cell's_moment_μB": 1, "moment_on_the_guest_μB": 0.77, "highest_filled_orbital": {"eV": 0.8, "percent_on_the_guest": 54}, "lowest_empty_orbital": {"eV": 2.21, "percent_on_the_guest": 59}}, "+1": {"nearest_atoms_Å": {"Se": [2.53, 2.53, 2.53, 2.53]}, "guest_off_its_site_Å": 0.0, "largest_move_of_a_host_atom_Å": 0.1, "the_cell's_moment_μB": 2, "moment_on_the_guest_μB": 1.53, "highest_filled_orbital": {"eV": 1.36, "percent_on_the_guest": 61}, "lowest_empty_orbital": {"eV": 3.32, "percent_on_the_guest": 45}}, "0": {"nearest_atoms_Å": {"Se": [2.5, 2.61, 2.62, 2.62]}, "guest_off_its_site_Å": 0.41, "largest_move_of_a_host_atom_Å": 0.44, "the_cell's_moment_μB": 3, "moment_on_the_guest_μB": 2.15, "highest_filled_orbital": {"eV": 2.36, "percent_on_the_guest": 52}, "lowest_empty_orbital": {"eV": 3.7, "percent_on_the_guest": 44}}}}, "DD-RSH-CAM": {"moments_and_shares": "Hirshfeld's and Voronoi's, in our DFT code", "nearest_atoms_of_the_replaced_atom_Å": {"Se": [2.48, 2.48, 2.48, 2.48]}, "by_charge": {"+3": {"nearest_atoms_Å": {"Se": [2.41, 2.41, 2.41, 2.41]}, "guest_off_its_site_Å": 0.01, "largest_move_of_a_host_atom_Å": 0.28, "the_cell's_moment_μB": 0, "highest_filled_orbital": {"eV": -0.4, "percent_on_the_guest": 0}, "lowest_empty_orbital": {"eV": 2.57, "percent_on_the_guest": 54}}, "+2": {"nearest_atoms_Å": {"Se": [2.45, 2.45, 2.45, 2.45]}, "guest_off_its_site_Å": 0.01, "largest_move_of_a_host_atom_Å": 0.18, "the_cell's_moment_μB": 1, "moment_on_the_guest_μB": 0.77, "highest_filled_orbital": {"eV": 0.74, "percent_on_the_guest": 51}, "lowest_empty_orbital": {"eV": 2.91, "percent_on_the_guest": 58}}, "+1": {"nearest_atoms_Å": {"Se": [2.53, 2.53, 2.53, 2.53]}, "guest_off_its_site_Å": 0.0, "largest_move_of_a_host_atom_Å": 0.09, "the_cell's_moment_μB": 2, "moment_on_the_guest_μB": 1.56, "highest_filled_orbital": {"eV": 1.18, "percent_on_the_guest": 59}, "lowest_empty_orbital": {"eV": 4.03, "percent_on_the_guest": 44}}, "0": {"nearest_atoms_Å": {"Se": [2.51, 2.62, 2.62, 2.62]}, "guest_off_its_site_Å": 0.4, "largest_move_of_a_host_atom_Å": 0.43, "the_cell's_moment_μB": 3, "moment_on_the_guest_μB": 2.2, "highest_filled_orbital": {"eV": 2.48, "percent_on_the_guest": 53}, "lowest_empty_orbital": {"eV": 4.46, "percent_on_the_guest": 41}}, "-1": {"nearest_atoms_Å": {"Se": [2.57, 2.57, 2.57, 2.7], "Zn": [2.71]}, "guest_off_its_site_Å": 0.42, "largest_move_of_a_host_atom_Å": 1.38, "the_cell's_moment_μB": 2, "moment_on_the_guest_μB": 1.57, "highest_filled_orbital": {"eV": 2.09, "percent_on_the_guest": 16}, "lowest_empty_orbital": {"eV": 4.19, "percent_on_the_guest": 47}}}}}, "structure": {"host": {"relaxed_in": "r²SCAN+rVV10", "relaxed_by": "our DFT code", "cell": {"a": 4.081, "c": 5.816}, "sites": [["Mg", "1a", 0, 0, 0], ["Zn", "1c", 0.5, 0.5, 0.5], ["Se", "2g", 0, 0.5, 0.2628]], "starting_structure": "an ordered model of a disordered alloy, made by putting other elements into a structure from the Materials Project or the Crystallography Open Database and relaxing it with the learned potential PET-OMat"}, "defect_in_r²SCAN+rVV10": {"supercell_vectors_Å": [[-4.081, -8.161, -5.816], [4.081, -8.161, 5.816], [-8.161, 4.081, 5.816]], "the_16_nearest_atoms_from_the_guest_by_charge_Å": {"+3": [["Se", -2.01, -0.01, -1.35], ["Se", 2.02, 0.01, -1.33], ["Se", 0.0, 2.03, 1.33], ["Se", 0.01, -2.04, 1.31], ["Mg", 2.13, 2.0, 2.97], ["Mg", -2.12, -2.03, 2.97], ["Mg", 2.13, -2.02, 2.98], ["Mg", -2.12, 2.0, 3.0], ["Mg", 2.03, -2.11, -2.99], ["Mg", -1.98, -2.14, -3.01], ["Mg", -2.0, 2.13, -3.01], ["Mg", 2.03, 2.14, -3.0], ["Zn", -4.27, 0.0, 0.15], ["Zn", 0.02, 4.3, -0.16], ["Zn", 4.3, 0.0, 0.17], ["Zn", 0.02, -4.31, -0.18]], "+2": [["Se", 2.09, 0.01, -1.3], ["Se", -2.07, 0.0, -1.33], ["Se", -0.01, 2.08, 1.32], ["Se", 0.0, -2.09, 1.31], ["Mg", 2.09, 2.01, 2.95], ["Mg", 2.04, -2.08, -2.94], ["Mg", 2.09, -2.03, 2.95], ["Mg", -2.01, 2.09, -2.97], ["Mg", -2.01, -2.1, -2.97], ["Mg", -2.09, -2.03, 2.96], ["Mg", 2.04, 2.1, -2.95], ["Mg", -2.08, 2.02, 2.98], ["Zn", -4.21, 0.0, 0.12], ["Zn", 0.0, 4.22, -0.11], ["Zn", 0.02, -4.23, -0.12], ["Zn", 4.24, -0.01, 0.13]], "+1": [["Se", 2.12, 0.01, -1.41], ["Se", -2.11, 0.0, -1.42], ["Se", 0.0, -2.12, 1.41], ["Se", 0.0, 2.12, 1.41], ["Mg", 2.08, 2.04, 2.94], ["Mg", 2.09, -2.05, 2.94], ["Mg", 2.05, -2.08, -2.94], ["Mg", -2.08, 2.04, 2.95], ["Mg", -2.04, 2.08, -2.96], ["Mg", -2.04, -2.08, -2.95], ["Mg", -2.08, -2.05, 2.95], ["Mg", 2.06, 2.09, -2.95], ["Zn", 0.0, 4.17, -0.05], ["Zn", 0.01, -4.17, -0.06], ["Zn", -4.17, -0.01, 0.04], ["Zn", 4.17, 0.0, 0.05]], "0": [["Se", 2.09, -0.01, -1.39], ["Se", -0.39, 2.05, 1.62], ["Se", -0.37, -2.06, 1.61], ["Se", -2.4, -0.02, -1.13], ["Mg", 1.72, 2.1, -2.78], ["Mg", 1.71, -2.13, -2.78], ["Zn", 3.93, -0.01, 0.3], ["Mg", 1.68, 2.04, 3.12], ["Mg", -2.36, 2.01, -2.66], ["Mg", 1.69, -2.05, 3.12], ["Zn", -0.36, 4.09, 0.24], ["Mg", -2.38, -2.04, -2.66], ["Zn", -0.32, -4.11, 0.25], ["Mg", -2.4, -2.05, 3.14], ["Mg", -2.42, 2.03, 3.14], ["Zn", -4.46, -0.03, 0.2]], "-1": [["Se", -2.23, -0.42, -1.23], ["Se", 2.26, -0.4, -1.19], ["Se", 0.03, 1.81, 1.85], ["Zn", -0.03, 2.58, -0.62], ["Se", 0.01, -2.24, 1.57], ["Mg", 1.88, 1.71, -2.56], ["Mg", -1.89, 1.72, -2.56], ["Mg", 2.07, -2.43, -2.71], ["Zn", -4.16, -0.4, 0.3], ["Mg", -2.06, 1.71, 3.24], ["Zn", 4.22, -0.35, 0.34], ["Mg", 2.1, 1.69, 3.29], ["Mg", -2.16, -2.46, -2.77], ["Zn", 0.03, -4.39, 0.32], ["Mg", 2.03, -2.31, 3.15], ["Mg", -1.99, -2.38, 3.17]]}}}, "notes": {"on all the methods": ["Charges from +3 to −3 were calculated, in a supercell of 48 atoms whose images lie 10.8 Å apart. There, at one mean-value k-point, away from Γ, VASP relaxed 77 defect structures with PBEsol, and then, with r²SCAN+rVV10, the best at each charge that the defect held. A relaxation stops, often at its first step in the second functional, once it is predicted to gain under 4 meV more in the first or 8 meV in the second (16 after its first step), and that gain is counted. One that runs out of steps may have up to 50 meV left. The size correction (after Kumagai and Oba) uses a static permittivity of 7.8 to 8.1 by axis. Of the structures in PBEsol, 28 began from random distortions, at charges of +3, +2, +1, 0 and −1. Where PBEsol left other forms near the best there, the lowest few were relaxed in r²SCAN+rVV10 too. Last, six in PBEsol began from the best structure of a nearby charge. That stage, with its finds carried to nearby charges, lowered the first supercell's own state by 0.07 eV at 0. Since the first supercell's size can decide between close structures, one more of them, at a charge of 0, was relaxed in r²SCAN+rVV10 in a larger one too. No clearly lower state came of that.", "Only the nearest neighbours are listed, so longer bonds may be left out.", "Every value leaves out spin–orbit coupling, which in r²SCAN+rVV10 narrows the host's gap by 0.12 eV (5%). It is strong in the 5d shell of Ta, so any level or spin that involves that shell is less sure.", "The host was relaxed with its symmetry kept. On a coarser k-mesh that both codes took, VASP's gap with the supercell's PAW files differs from our DFT code's in HSE06 by −0.015 eV (−0.5%), and in DD-RSH-CAM by −0.023 eV (−0.6%).", "DD-RSH-CAM's share of exact exchange comes from the electronic permittivity in r²SCAN, and wasn't made self-consistent. Fitted to the screening in the random-phase approximation on r²SCAN's bands, its inverse range is 1.19 Å⁻¹.", "The search can still miss a lower structure. In 91 settled defects of a random sample, twelve further random starting structures at each charge that they held lowered the least energy at some Fermi level by over 0.1 eV in 11, in r²SCAN's first supercell. The median of those falls was 0.4 eV (17% of the gap), and the largest 1.9 eV. Counting unstable charges too, 27 of 424 states fell by over 0.1 eV. This record's values include no such further random structures.", "At a charge of 0, the stage with random starts replaced the search's earlier state, for a gain of under 0.5 eV. That earlier state may not have gone on to any larger supercell or hybrid, where it could be the lower. ", "To scale any error here, 0.1 eV is 3.4% of this crystal's gap in HSE06. The tests and other runs of ours that the methods' notes cite mostly used earlier builds of the programs."], "on r²SCAN+rVV10": ["Aligned by the mean electrostatic potential, HSE06's valence-band top lies 0.35 eV below r²SCAN+rVV10's, and its conduction-band bottom 0.18 eV above r²SCAN+rVV10's, whose gap is 2.42 eV with the supercell's settings. Unless it is said below, a deep level stays put while those edges move, so its depth changes by that edge's shift.", "With r²SCAN+rVV10, VASP also relaxed the states that are stable or nearly so in a larger supercell, of 96 atoms whose images lie 14.2 Å apart, and corrected them likewise. That changed their energies by −0.07 eV at +3, +0.02 eV at +2, +0.06 eV at +1, +0.04 eV at 0 and +0.09 eV at −1. The results include those changes, while the structures and the relaxation that follows a capture are the first cell's. Any other charge takes the change of the nearest one that was repeated. Counting from the valence-band top, the first cell alone gave (+3/+2) at 0.50 eV; (+2/+1) at 1.20 eV; (+1/0) at 2.77 eV; (0/−1) at 2.79 eV.", "At a charge of +3, it has 4 Se at 2.42 Å, where Zn had 4 Se at 2.46 Å. At a charge of +2, with one unpaired electron and 87% of the atoms' spin on one Ta, it has 4 Se at 2.46 Å, where Zn had 4 Se at 2.46 Å. At a charge of +1, with two unpaired electrons and 92% of the atoms' spin on one Ta, it has 4 Se at 2.55 Å, where Zn had 4 Se at 2.46 Å. At a charge of 0, with three unpaired electrons and 89% of the atoms' spin on one Ta, it has 4 Se at 2.51 to 2.65 Å, where Zn had 4 Se at 2.46 Å, and lies 0.4 Å off the site. At a charge of −1, with two unpaired electrons and 93% of the atoms' spin on one Ta, it has 4 Se at 2.58 to 2.73 Å and 1 Zn at 2.65 Å, where Zn had 4 Se at 2.46 Å, and lies 0.4 Å off the site, and one Zn atom has moved 1.5 Å towards the defect's site.", "These energies put the crystal 29 meV per atom above its competing phases of other formulas, which is within the functional's error, so it is taken as level with them, which narrows the chemical potentials' range or fixes them.", "At a charge of +2 the defect can capture an electron from the conduction-band bottom, which frees 1.70 eV. The atoms then move, by 2.5 amu^½ Å in mass-weighted distance, and give 0.37 eV to phonons, so the emission peaks at 1.33 eV. Of that relaxation, 0.12 eV is the correction for the cell's size, mostly for the ions' polarisation beyond it. The motion and its forces are only those within the cell. By the forces that set off that motion, the phonons' mean energy is 30 meV, and so the Huang–Rhys factor is 13. That makes the band 0.25 eV wide at half its height in the cold, and 0.34 eV at 300 K. The two states' parabolas cross 1.2 eV up, which is the classical barrier to capture without light. Any error in HSE06's gap passes into these energies. Stiff modes rule the phonons' mean energy, so the Huang–Rhys factor is a lower bound. This isn't the light of a transition within Ta's own d or f shells, which wasn't calculated. In our tests of an earlier version of this method in GaN, emission peaks were 0.15 to 0.9 eV too low, or 4 to 26% of its gap.", "Where Ta has a partly filled d or f shell, its levels are less sure, since r²SCAN misplaces such a shell.", "With the Fermi level at the valence-band top, the formation energy is 14.04 eV at a charge of −3. By these runs that charge is never stable, and in a larger cell the defect may not keep it.", "With the Fermi level less than 0.38 eV above the valence-band top its energy is below zero, so it would form until it had pushed the Fermi level back.", "At a charge of −2, where it isn't stable, the last carriers may be the band's own, which only so small a cell holds near the defect. The size correction reaches 2.2 eV in the first supercell, so the energy at a charge of +3 is less sure. The level (0/−1) lies inside r²SCAN's own conduction band, and would leave the gap if it moved with that edge to HSE06's. The level (0/−1) lies so near the conduction-band bottom that the charge −1 may not be stable. The charge 0 is stable by only 0.05 eV, which is within this method's error, so it may not be stable at all. HSE06 often makes so wide a gap too narrow, by a few tenths of an eV or, in the widest, by over 2 eV, so levels may lie further from one edge or both than is given, and one just inside the true gap may be missed. The edges' error also passes into the formation energies of charged states, and of those with a shallow or localised carrier.", "The chemical potentials rest on energies at 0 K in r²SCAN+rVV10, by our DFT code, of the elements, the host and any competing phases, each relaxed within its symmetry and searched for lower magnetic states in small cells. Those phases were picked from lists of known and predicted crystals by earlier calculations and learned potentials' estimates, so one may have been missed. Unmeasured cells that seem to be only the host with a little of the guest weren't counted.", "The potentials depend on a compound of which our lists have no measured structure. If it isn't really so stable, the defect would usually cost less."], "on HSE06": ["Our DFT code then relaxed the perfect cell and eight of the defect's structures in HSE06, on the same lattice but without dispersion forces. The perfect cell's atoms moved by up to 0.01 Å, which gained 0.00 eV, and the defect's structures were given the same moves beforehand. The valence-band top and the gap of 2.94 eV are HSE06's by our DFT code for the crystal's own cell, whose atoms were relaxed likewise, but on a k-mesh and with its symmetry kept. That hardly changed the gap.", "At each structure's end our DFT code searched for a lower electronic state, with the net spin free. The atoms were held in that search, so it can miss a state that is lower only once they have moved. For the states that count it found none more than 0.03 eV lower.", "With r²SCAN+rVV10, VASP also relaxed the states that are stable or nearly so in a larger supercell, of 96 atoms whose images lie 14.2 Å apart, and corrected them likewise. That changed their energies by −0.07 eV at +3, +0.02 eV at +2, +0.06 eV at +1, +0.04 eV at 0 and +0.09 eV at −1. HSE06 wasn't run in that cell, and its energies at those charges are given the same changes. Any other charge takes the change of the nearest one that was repeated.", "As the Fermi level rises through the gap, the defect's charge goes from +3 to +2, then +1, then 0. (+3/+2) lies 0.55 eV above the valence-band top and 2.39 eV below the conduction-band bottom. (+2/+1) lies 1.21 eV above the valence-band top and 1.73 eV below the conduction-band bottom. (+1/0) lies 2.74 eV above the valence-band top and 0.20 eV below the conduction-band bottom. No negative state was found to be stable in the gap (though the crossing (0/−1) lies only 0.06 eV inside the conduction band).", "Counting from the valence-band top, the study from r²SCAN+rVV10's energies, in the same gap, has (+3/+2) at 0.59 eV; (+2/+1) at 1.24 eV; (+1/0) at 2.75 eV; (0/−1) at 2.84 eV.", "At a charge of +3, it has 4 Se at 2.41 Å, where Zn had 4 Se at 2.47 Å. At a charge of +2, with one unpaired electron and 77% of the atoms' spin on one Ta, it has 4 Se at 2.47 Å, where Zn had 4 Se at 2.47 Å. At a charge of +1, with two unpaired electrons and 76% of the atoms' spin on one Ta, it has 4 Se at 2.53 Å, where Zn had 4 Se at 2.47 Å. At a charge of 0, with three unpaired electrons and 72% of the atoms' spin on one Ta, it has 4 Se at 2.50 to 2.62 Å, where Zn had 4 Se at 2.47 Å, and lies 0.4 Å off the site.", "The defect's own relaxation in HSE06 gained 0.01 eV at +3, 0.00 eV at +2, 0.01 eV at +1, 0.02 eV at 0, 0.02 eV at −1, 0.02 eV at −2 and 0.02 eV at −3.", "At a charge of +2 the defect can capture an electron from the conduction-band bottom, which frees 1.73 eV. The atoms then move, by 2.4 amu^½ Å in mass-weighted distance, and give 0.36 eV to phonons, so the emission peaks at 1.37 eV. Of that relaxation, 0.12 eV is the correction for the cell's size, mostly for the ions' polarisation beyond it. The motion and its forces are only those within the cell. By the forces that set off that motion, the phonons' mean energy is 30 meV, and so the Huang–Rhys factor is 12. That makes the band 0.25 eV wide at half its height in the cold, and 0.34 eV at 300 K. The two states' parabolas cross 1.3 eV up, which is the classical barrier to capture without light. Any error in HSE06's gap passes into these energies. Stiff modes rule the phonons' mean energy, so the Huang–Rhys factor is a lower bound. This isn't the light of a transition within Ta's own d or f shells, which wasn't calculated. This hybrid's light, as it's calculated here, wasn't checked against measurement.", "Where Ta has a partly filled d or f shell, its levels are less sure, since its starting structures and spins come from semilocal functionals, and a hybrid too can misplace such a shell.", "HSE06 often makes so wide a gap too narrow, by a few tenths of an eV or, in the widest, by over 2 eV, so levels may lie further from one edge or both than is given, and one just inside the true gap may be missed."], "on DD-RSH-CAM": ["Our DFT code then relaxed the perfect cell and eight of the defect's structures in DD-RSH-CAM, on the same lattice but without dispersion forces. The perfect cell's atoms moved by up to 0.02 Å, which gained 0.04 eV, and the defect's structures were given the same moves beforehand. The valence-band top and the gap of 3.75 eV are DD-RSH-CAM's by our DFT code for the crystal's own cell, whose atoms were relaxed likewise, but on a k-mesh and with its symmetry kept. That widened the gap by 0.01 eV. DD-RSH-CAM's share of exact exchange falls from 100% at short range to 19% at long range, which is the inverse of the crystal's electronic permittivity, and is half way between at 0.4 Å.", "At each structure's end our DFT code searched for a lower electronic state, with the net spin free. The atoms were held in that search, so it can miss a state that is lower only once they have moved. For the states that count it found none more than 0.03 eV lower.", "With r²SCAN+rVV10, VASP also relaxed the states that are stable or nearly so in a larger supercell, of 96 atoms whose images lie 14.2 Å apart, and corrected them likewise. That changed their energies by −0.07 eV at +3, +0.02 eV at +2, +0.06 eV at +1, +0.04 eV at 0 and +0.09 eV at −1. DD-RSH-CAM wasn't run in that cell, and its energies at those charges are given the same changes. Any other charge takes the change of the nearest one that was repeated.", "Counting from the valence-band top, the study from r²SCAN+rVV10's energies, in HSE06's gap of 2.9 eV, has (+3/+2) at 0.59 eV; (+2/+1) at 1.24 eV; (+1/0) at 2.75 eV; (0/−1) at 2.84 eV. That puts (+3/+2) 2.35 eV, (+2/+1) 1.70 eV, (+1/0) 0.19 eV and (0/−1) 0.10 eV below HSE06's conduction-band bottom.", "At a charge of +3, it has 4 Se at 2.41 Å, where Zn had 4 Se at 2.47 Å. At a charge of +2, with one unpaired electron and 77% of the atoms' spin on one Ta, it has 4 Se at 2.45 Å, where Zn had 4 Se at 2.47 Å. At a charge of +1, with two unpaired electrons and 78% of the atoms' spin on one Ta, it has 4 Se at 2.53 Å, where Zn had 4 Se at 2.47 Å. At a charge of 0, with three unpaired electrons and 73% of the atoms' spin on one Ta, it has 4 Se at 2.51 to 2.62 Å, where Zn had 4 Se at 2.47 Å, and lies 0.4 Å off the site. At a charge of −1, with two unpaired electrons and 77% of the atoms' spin on one Ta, it has 4 Se at 2.57 to 2.70 Å and 1 Zn at 2.71 Å, where Zn had 4 Se at 2.47 Å, and lies 0.4 Å off the site, and one Zn atom has moved 1.4 Å towards the defect's site.", "The defect's own relaxation in DD-RSH-CAM gained 0.03 eV at +3, 0.01 eV at +2, 0.02 eV at +1, 0.02 eV at 0, 0.04 eV at −1, 0.05 eV at −2 and 0.04 eV at −3.", "Of that relaxation, 0.12 eV is the correction for the cell's size, mostly for the ions' polarisation beyond it. The motion and its forces are only those within the cell. By the forces that set off that motion, the phonons' mean energy is 31 meV, and so the Huang–Rhys factor is 14. That makes the band 0.27 eV wide at half its height in the cold, and 0.37 eV at 300 K. The two states' parabolas cross 2.0 eV up, which is the classical barrier to capture without light. Any error in DD-RSH-CAM's gap passes into these energies. Stiff modes rule the phonons' mean energy, so the Huang–Rhys factor is a lower bound. This isn't the light of a transition within Ta's own d or f shells, which wasn't calculated. This hybrid's light, as it's calculated here, wasn't checked against measurement.", "Where Ta has a partly filled d or f shell, its levels are less sure, since its starting structures and spins come from semilocal functionals, and a hybrid too can misplace such a shell.", "The level (0/−1) lies so near the conduction-band bottom that the charge −1 may not be stable."]}, "run_times": ["HSE06 single point, with a search for lower states, in our DFT code, 2 runs (48 atoms): 129 to 186 s each on 8 vCPUs (AMD EPYC).", "HSE06 relaxation, with a search for lower states, in our DFT code, 9 runs (48 atoms): 86 to 1,926 s each on 8 vCPUs (AMD EPYC, Intel Xeon).", "HSE06 band edges of the host in our DFT code (4 atoms): 5 s on 16 vCPUs (AMD EPYC).", "HSE06 relaxation of the host's own cell in our DFT code (4 atoms): 27 s on 8 vCPUs (Intel Xeon).", "HSE06 band edges of the host in our DFT code (4 atoms): 19 s on 8 vCPUs (Intel Xeon).", "DD-RSH-CAM single point, with a search for lower states, in our DFT code, 2 runs (48 atoms): 221 to 399 s each on 8 vCPUs (AMD EPYC).", "DD-RSH-CAM relaxation, with a search for lower states, in our DFT code, 9 runs (48 atoms): 173 to 2,851 s each on 8 vCPUs (AMD EPYC, Intel Xeon).", "DD-RSH-CAM band edges of the host in our DFT code (4 atoms): 6 s on 16 vCPUs (AMD EPYC).", "DD-RSH-CAM relaxation of the host's own cell in our DFT code (4 atoms): 16 s on 8 vCPUs (Intel Xeon).", "DD-RSH-CAM band edges of the host in our DFT code (4 atoms): 14 s on 8 vCPUs (Intel Xeon).", "HSE06 single point of a reference in our DFT code, 2 runs (1 to 2 atoms): 13 to 15 s each on 8 vCPUs (AMD EPYC).", "r²SCAN+rVV10 single point, with a search for lower states, in our DFT code, 6 runs (48 atoms): 41 to 249 s each on 8 vCPUs (AMD EPYC, Intel Xeon).", "r²SCAN+rVV10 single point of a reference in our DFT code, 2 runs (1 to 2 atoms): 4 to 7 s each on 8 vCPUs (AMD EPYC, Intel Xeon).", "G₀W₀ of the host in our DFT code (4 atoms): 22 s on 16 vCPUs (Intel Xeon).", "G₀W₀ of a doped supercell in our DFT code (48 atoms): 146 s on 16 vCPUs (Intel Xeon)."]}